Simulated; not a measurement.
{"formula": "Sr4CuTi3O12", "space_group": "Im-3m", "property": "band gap", "method": {"name": "HSE06, without phonons or spin–orbit coupling", "program": "dft", "known_error": "In our tests HSE06 left no gap in two magnets that are measured to have one of about 1 eV or more."}, "notes": ["The calculation keeps the crystal's symmetry, so it could miss a gap that needs orbitals or charges to order, or atoms to pair.", "The remaining notes are on the crystal's structure and ground state.", "Without a U, r²SCAN can turn an insulating oxide or halide with moments into a metal.", "r²SCAN can give a metal moments that are too large, or that the real one lacks, and can choose the wrong order."], "caution": "Some of these results are doubtful; see the notes after them.", "structure": {"cell": {"a": 7.778}, "sites": [["Sr", "8c", 0.25, 0.25, 0.25], ["Cu", "2a", 0, 0, 0], ["Ti", "6b", 0, 0.5, 0.5], ["O", "12d", 0.25, 0, 0.5], ["O", "12e", 0.2504, 0, 0]], "relaxed_in": "r²SCAN", "starting_structure": "a calculated one from the Alexandria database"}, "values": {"band_gap_eV": 0.0, "sizes_of_the_largest_moments_within_atomic_spheres_μB": {"Cu": 1.02}}, "ground_state": {"method": "r²SCAN", "program": "dft", "energy_above_hull_meV_per_atom": 56, "band_gap_eV": 0.0, "magnetic_order": "ferromagnetic", "kind_of_order_is_decided_in_this_method": false}, "notes_on_the_results": {"notes": ["It isn't counted as a half-metal in HSE06: the minority spin has a gap of 1.72 eV, but the Fermi level lies at or beyond its lower edge.", "HSE06's run for the gap ends with other moments than the ground state's: the net moment per formula unit goes from 1.44 to 1.01 μB.", "The remaining notes are on the crystal's structure and ground state.", "The magnetic order is undecided, since the lowest states are too close to rank with confidence.", "The ground state's Fermi level lies about 1.5 eV below a gap of about 1.4 eV, with 3 holes between them for every 20 atoms."]}, "run_times": {"this_property": ["HSE06 single point with band energies, 2 runs (20 atoms, 4×4×4 k-mesh, bands at 5 k-points, spin-polarised): 82 s to 2.3 min each on 16 vCPUs (AMD EPYC).", "PBEsol+U single point, 4 runs (20 atoms, 3×3×3 k-mesh, spin-polarised): 6 to 8 s each on 4 vCPUs (AMD EPYC), summing to 28 s.", "PBEsol+U search for the lowest filling of the orbitals (20 atoms, 3×3×3 k-mesh, spin-polarised, light settings): 2.6 min on 4 vCPUs (AMD EPYC).", "Together these used 70 vCPU-minutes."]}}